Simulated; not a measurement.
{"formula": "Ag3BiCd2O6", "space_group": "C2/m", "property": "point defect", "of": {"defect": "Ag vacancy", "site": ["Ag", "4g", 0, 0.3494, 0]}, "method": {"name": "HSE06 supercell at one k-point, with the atoms held where r²SCAN left them after a search in PBEsol, and corrected for its size", "program": "VASP 6.6.1, with our DFT code for the band gap and the permittivities, and pydefect 0.10.1 for the correction", "known_error": "This sort of defect wasn't checked systematically, but donors' levels deeper than 0.1 eV were 0.3 eV from measured ones on average, and anion vacancies' 0.5 eV; those tests had no host whose gap r²SCAN closes."}, "notes": ["Charges from +1 to −1 were calculated, in a supercell of 48 atoms whose images lie 9.5 Å apart. There, at one mean-value k-point, away from Γ, VASP relaxed 14 defect structures with PBEsol, and then, with r²SCAN, the best at each charge that the defect held. A relaxation stops, often at its first step in the second functional, once it is predicted to gain under 4 meV more in the first or 8 meV in the second, and that gain is counted. One that runs out of steps may have up to 50 meV left. The size correction (after Kumagai and Oba) uses a static permittivity of 7.0 to 9.0 by axis, from our DFT code's perturbation theory with r²SCAN. That functional gives this crystal next to no gap, so the permittivity is a rough one, from a coarse k-mesh that avoids the points of high symmetry, and with the response to a field in HSE06. Of two sites it is on the one that is lowest at a charge of −1, by 0.00 eV in PBEsol. Its other charges were started only there, and on another site its levels may differ.", "The values leave out spin–orbit coupling.", "The remaining notes are on the crystal's structure and ground state.", "r²SCAN puts Cu's and Ag's filled d levels too high, so such a compound's gap is typically 0.8 to 1.5 eV too narrow, and can close."], "caution": "Some of these results are doubtful; see the notes after them.", "structure": {"cell": {"a": 5.834, "b": 10.142, "c": 6.689, "beta": 107.87}, "sites": [["Ag", "2a", 0, 0, 0], ["Ag", "4g", 0, 0.3494, 0], ["Bi", "2d", 0, 0.5, 0.5], ["Cd", "4h", 0, 0.1669, 0.5], ["O", "4i", 0.1289, 0, 0.3252], ["O", "8j", 0.0926, 0.3454, 0.325]], "relaxed_in": "r²SCAN", "starting_structure": "a guess, made by putting other elements into another crystal's structure, and relaxing or resizing it with learned potentials"}, "values": {"host_band_gap_eV": 0.75, "stable_charges": [0, -1], "further_charges_may_be_stable": true, "transition_levels": [{"charges": "0/-1", "above_valence_band_eV": null, "below_conduction_band_eV": null}]}, "ground_state": {"method": "r²SCAN", "program": "our DFT code", "energy_above_hull_meV_per_atom": 0, "magnetic_order": "none"}, "notes_on_the_results": {"notes": ["VASP then ran HSE06 on two of the defect's structures and on the perfect cell, with the atoms held. Those are the states that were stable in r²SCAN or might become so, and the hybrid hasn't tested any other charge. The valence-band top is the perfect cell's highest level, moved by r²SCAN's step from its k-point to the true top, and the gap of 0.8 eV is HSE06's by our DFT code.", "As the Fermi level rises through the gap, the defect's charge goes from 0 to −1. (0/−1) isn't settled: at a charge of 0, not every starting structure settled in the search for a distortion that traps its hole. It isn't known whether the defect can turn positive.", "Counting from the valence-band top, the study from r²SCAN's energies, in the same gap, has (0/−1) not settled.", "At a charge of −1, its 2 nearest O (at first 2.07 Å away) move about 0.05 Å inwards.", "In HSE06 some of the charge is in a band at a charge of 0, so that state is left out.", "These further numbers aren't settled. A state at a charge of 0 isn't counted, since some of the charge is in a band. If it is counted, then by HSE06's own states, at 0 and −1, (0/−1) lies 0.34 eV below the conduction-band bottom. The energy of so spread a hole depends on the cell. At its one k-point, the perfect crystal's highest filled level lies 0.00 eV below the valence-band top, and the hole gains up to 0.17 eV by exchange with itself.", "In r²SCAN the crystal's bands meet or nearly do, so its step to the valence-band top is rough."]}, "run_times": {"this_property": ["Our DFT code, r²SCAN single point (12 atoms, 48 k-points): 8 s on 4 vCPUs (AMD EPYC).", "Our DFT code, HSE06 single point with band energies, 2 runs (12 atoms, 100 k-points, bands at 5 k-points): 2.2 to 2.4 min each on 16 vCPUs (AMD EPYC).", "Our DFT code, HSE06 single point (12 atoms, 100 k-points): 90 s on 16 vCPUs (AMD EPYC).", "Our DFT code, r²SCAN single point with band energies (12 atoms, 100 k-points, bands at 4 k-points): 13 s on 4 vCPUs (AMD EPYC).", "Our DFT code, r²SCAN DFPT permittivity and Born charges with their ground state (12 atoms, 45 k-points): 2.7 min on 16 vCPUs (AMD EPYC).", "Our DFT code, HSE06 DFPT permittivity and Born charges with their ground state (12 atoms, 45 k-points): 27 min on 16 vCPUs (AMD EPYC).", "Our DFT code, r²SCAN DFPT Γ-point phonons with their ground state (12 atoms, 45 k-points): 15 min on 16 vCPUs (AMD EPYC).", "pydefect, finite-size charge corrections, 14 runs: 2 to 3 s each on 4 vCPUs (AMD EPYC), summing to 37 s.", "Its runs, timed or not, include those on the perfect crystal, and the semilocal search for the defect's structures."]}}